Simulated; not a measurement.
{"formula": "Ca2MgO3", "space_group": "P-3m1", "property": "elastic stiffness", "method": {"name": "r²SCAN, from the stresses under strains of about 1% with the atoms relaxed, at 0 K", "program": "dft", "known_error": "In our tests of r²SCAN on semiconductors and insulators without moments, the bulk modulus was typically 6% from the measured one (167 crystals), and the shear modulus 4%, mostly too high (57)."}, "notes": ["The constants are the independent ones, in Voigt's notation, with x along a and y in the plane of a and b.", "The first three moduli are a polycrystal's, as Hill's means of Reuss's and Voigt's bounds, and they give the sound speeds and the Debye temperature. The hydrostatic bulk modulus is a single crystal's, in the limit of zero pressure. The minimum conductivity is Cahill's estimate of what vibrations alone would carry in the same solid fully disordered, at high temperature, and isn't the crystal's.", "An elastically stable crystal can still have unstable vibrations.", "The remaining notes are on the crystal's structure and ground state.", "The gap in r²SCAN is typically 20 to 30% too narrow, by our tests."], "structure": {"cell": {"a": 3.257, "c": 7.999}, "sites": [["Ca", "2d", "1/3", "2/3", 0.323], ["Mg", "1a", 0, 0, 0], ["O", "1b", 0, 0, 0.5], ["O", "2d", "1/3", "2/3", 0.8536]], "relaxed_in": "r²SCAN", "starting_structure": "a calculated one from the Open Quantum Materials Database"}, "values": {"bulk_modulus_GPa": 129, "shear_modulus_GPa": 83.2, "young_modulus_GPa": 205, "poisson_ratio": 0.23, "elastically_stable": true, "elastic_constants_GPa": {"C11": 230, "C12": 82.1, "C13": 67.5, "C33": 263, "C44": 89.1, "C14": -10.9}, "density_g_per_cm3": 3.45, "hydrostatic_bulk_modulus_GPa": 129, "bulk_modulus_bounds_GPa": [129, 129], "shear_modulus_bounds_GPa": [82.1, 84.2], "universal_anisotropy_index": 0.13, "bulk_over_shear_modulus": 1.55, "young_moduli_along_x_y_z_GPa": [191, 191, 234], "linear_compressibilities_along_x_y_z_per_TPa": [2.68, 2.68, 2.43], "longitudinal_sound_speed_km_per_s": 8.34, "transverse_sound_speed_km_per_s": 4.91, "mean_sound_speed_km_per_s": 5.44, "debye_temperature_K": 703, "minimum_lattice_thermal_conductivity_W_per_m_K": 1.9}, "ground_state": {"method": "r²SCAN", "program": "dft", "energy_above_hull_meV_per_atom": 80, "magnetic_order": "none"}, "run_times": {"this_property": ["r²SCAN relaxation in a fixed cell for the elastic constants, 4 runs (6 atoms, 243 k-points): from 7 s (3 steps) to 31 s (4 steps) on 4 vCPUs, summing to 68 s."]}}